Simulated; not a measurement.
{"formula": "Pt2Cu3Zn6", "space_group": "P1", "property": "Bader charges", "method": {"name": "r²SCAN, with Bader's analysis of the density", "program": "our DFT code", "known_error": "In our tests on over 100 crystals, our DFT code's and VASP's mean charges of an element differed by 0.01 e in the median, and by about 0.3 e at most, in perchlorates, where our DFT code's match a calculation with all the electrons."}, "notes": ["Sites are numbered by element in the order of the structure's list, and are given only where an element's atoms differ by 0.05 e or more.", "A Bader charge is not an oxidation state: in a salt it's usually smaller, and in an alloy it also counts how the atoms share the space.", "Our own script averages the atoms' charges, and gives any maximum of the density on a bond between two like atoms of a non-metal or metalloid to those atoms.", "Electrons between the atoms, as in an electride, count as an atom's unless the density has a maximum there.", "The values leave out spin–orbit coupling."], "structure": {"cell": {"a": 4.561, "b": 6.02, "c": 5.981, "alpha": 108.01, "beta": 104.77, "gamma": 97.86}, "sites": [["Pt", "1a", 0, 0, 0], ["Pt", "1a", 0.0821, 0.7956, 0.3674], ["Cu", "1a", 0.6256, 0.6987, 0.5514], ["Cu", "1a", 0.7021, 0.523, 0.8999], ["Cu", "1a", 0.8996, 0.1734, 0.6365], ["Zn", "1a", 0.1601, 0.6225, 0.7264], ["Zn", "1a", 0.255, 0.4451, 0.0844], ["Zn", "1a", 0.3556, 0.2558, 0.4614], ["Zn", "1a", 0.4507, 0.0713, 0.8088], ["Zn", "1a", 0.5484, 0.8871, 0.1902], ["Zn", "1a", 0.8014, 0.3492, 0.2723]], "relaxed_in": "r²SCAN", "starting_structure": "a calculated one from the Alexandria database"}, "values": {"mean_charges_e": {"Pt": -0.92, "Cu": 0.0, "Zn": 0.31}, "charges_of_unlike_sites_e": {"Cu1": 0.07, "Cu2": -0.05, "Cu3": -0.03, "Zn1": 0.26, "Zn2": 0.28, "Zn3": 0.26, "Zn4": 0.38, "Zn5": 0.42, "Zn6": 0.26}, "mean_basin_volumes_Å3": {"Pt": 19.1, "Cu": 12.3, "Zn": 11.9}}, "ground_state": {"method": "r²SCAN", "program": "our DFT code", "energy_above_hull_meV_per_atom": 58, "magnetic_order": "none"}, "run_times": {"this_property": ["Our DFT code, r²SCAN single point with Bader charges (11 atoms, 616 k-points): 50 s on 16 vCPUs (AMD EPYC)."]}}